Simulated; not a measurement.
{"formula": "ReTe2Cl12", "space_group": "P-1", "property": "orbital make-up of the electronic states", "method": {"name": "r²SCAN+rVV10, with Löwdin's projections of the states", "program": "our DFT code", "known_error": "In our tests on 61 crystals, our DFT code and VASP agreed within 0.05 eV on a centre and 1 point on a share nine times in ten, but another choice of orbitals often changes a share by 10 to 60% of itself, and typically moves a centre by 0.1 eV, or by 0.3 for an early metal's d and 0.7 for a metal's p."}, "notes": ["Our DFT code projects the states on free atoms' orbitals, made orthogonal by Löwdin's method, and our own script averages over energy, so counts and shares are approximate.", "A shell's centre is the mean energy of the middle 80% of its filled states, over all its element's atoms, and its marks are the means around their 10% and 90% points. Its count includes its share of the bonds, so a formally empty shell has one too.", "Energies are from the valence-band top, and states are counted down to −12 eV, or −17 for Te 5s, Te 5p and Cl 3p. A shell may have gaps between its marks, so its centre is a mean and needn't be a level. Weight in a distant band can pull a mark far out, and the centre too.", "The shares of the highest filled and the lowest empty state are means over any states that are degenerate with them. Those within 0.3 eV can differ, since a flatter band nearby can outweigh that state.", "The rest of the states lies in shells that aren't named, such as most elements' outer s, or in no orbital, as between the atoms. Most metals' empty p shells aren't projected on, so their neighbours' counts and shares take in part of that weight.", "These states are calculated without spin–orbit coupling, which would split Re 5d and Te 5p.", "The remaining notes are on the crystal's structure and ground state.", "Without a U, the gap in r²SCAN+rVV10 of a compound with moments on an open d shell can be several times too narrow.", "With spin–orbit coupling a gap in r²SCAN+rVV10 is usually too narrow, so it needn't be nearer the real one than the gap without.", "The magnetic orders were compared without spin–orbit coupling, which is strong on Re, and can change which is lowest.", "r²SCAN+rVV10 can choose the wrong magnetic order, or give one to a crystal that really has none."], "caution": "The crystal's structure or ground state is in some doubt; see the notes after the results.", "values": {"filled_shells": {"Re 5d": {"electrons_per_atom": 5.0, "centre_eV": -3.04, "lower_mark_eV": -5.1, "upper_mark_eV": -0.1}, "Te 5s": {"electrons_per_atom": 1.4, "centre_eV": -9.93, "lower_mark_eV": -11.2, "upper_mark_eV": -2.0}, "Te 5p": {"electrons_per_atom": 2.6, "centre_eV": null, "lower_mark_eV": null, "upper_mark_eV": -3.5}, "Cl 3p": {"electrons_per_atom": 5.3, "centre_eV": -2.95, "lower_mark_eV": -5.4, "upper_mark_eV": -1.5}}, "shares_within_0.3_eV_of_the_valence_band_top_percent": {"Re 5d": 51, "Cl 3p": 46, "Te 5p": 1, "Te 5s": 1, "the rest": 1}, "shares_within_0.3_eV_of_the_conduction_band_bottom_percent": {"Re 5d": 58, "Cl 3p": 24, "Te 5p": 13, "Te 5s": 1, "the rest": 4}, "shares_of_the_highest_filled_state_percent": {"Re 5d": 49, "Cl 3p": 48, "Te 5p": 1, "Te 5s": 1, "the rest": 1}, "shares_of_the_lowest_empty_state_percent": {"Re 5d": 56, "Cl 3p": 22, "Te 5p": 16, "the rest": 5}}, "structure": {"cell": {"a": 6.472, "b": 6.933, "c": 10.589, "alpha": 71.52, "beta": 88.54, "gamma": 64.7}, "sites": [["Re", "1a", 0, 0, 0], ["Te", "2i", 0.2578, 0.5034, 0.75], ["Cl", "2i", -0.0026, 0.2408, 0.7845], ["Cl", "2i", 0.0283, 0.2646, 0.4342], ["Cl", "2i", 0.0789, 0.2218, 0.1018], ["Cl", "2i", 0.3989, 0.7818, 0.0104], ["Cl", "2i", 0.4383, 0.7429, 0.6941], ["Cl", "2i", 0.4897, 0.2633, 0.6387]], "relaxed_in": "r²SCAN+rVV10", "starting_structure": "a calculated one from the Materials Project"}, "ground_state": {"method": "r²SCAN+rVV10", "program": "our DFT code", "energy_above_hull_meV_per_atom": 0, "magnetic_order": "antiferromagnetic"}, "notes_on_the_results": {"notes": ["Part of Te 5p lies far down, among the s bands, which pull its lower mark down to −14.4 eV, and can pull its centre too, which comes out at −6.22 eV, so neither is given as a value.", "The remaining notes are on the crystal's structure and ground state.", "The ground state's band edges weren't searched for again with spin–orbit coupling, so its gap with that may be too wide."]}, "run_times": {"this_property": ["Our DFT code, r²SCAN+rVV10 single point with density of states (30 atoms, 36 k-points, 270-point k-mesh for the density of states, spin-polarised): 9.5 min on 16 vCPUs (AMD EPYC)."]}}